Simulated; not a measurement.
{"formula": "Ti4Zn3Ga", "space_group": "Pmmm", "property": "surface energy and work function", "of": {"face": "(0 1 0)", "terminations": ["Ti2Zn2, with Ti2ZnGa at 1.99 Å beneath it as cut", "Ti2ZnGa, with Ti2Zn2 at 1.99 Å beneath it as cut"]}, "method": {"name": "r²SCAN on a slab", "program": "dft", "known_error": "In our r²SCAN tests on four faces of Fe and Ni, work functions were 0.25 to 1.0 eV too low, and Fe's mean surface energy matched measurement; other magnets' are untested."}, "notes": ["Those differ slightly, which adds to the error of any difference between the runs, and can by itself fail a check.", "The slab was started in the crystal's magnetic order, and no other was tried at the face.", "The surface stress is rough: in our test on one face of a metal, it went from 0.8 to 1.9 N/m with the mesh and the thickness.", "The moments are sizes, for each element's outermost atoms, however deep those lie. Each is within a sphere whose radius is about 0.4 of its atom's shortest bond, so a change in that bond at the face changes the value by that alone.", "The slab's two sides differ, so its energy and stress are their means, and any pair of numbers is in the order of the terminations.", "The slab is bare and stoichiometric. A learned potential (PET-OMat) chose its cut and starting positions, from which r²SCAN relaxed it, with its middle held. A reconstruction may have been missed, and no other thickness was tried.", "The remaining notes are on the crystal's structure and ground state.", "r²SCAN can give a metal moments that are too large, or that the real one lacks, and can choose the wrong order."], "structure": {"cell": {"a": 3.901, "b": 3.979, "c": 7.958}, "sites": [["Ti", "1a", 0, 0, 0], ["Ti", "1c", 0, 0, 0.5], ["Ti", "2r", 0, 0.5, 0.2497], ["Zn", "1f", 0.5, 0.5, 0], ["Zn", "2s", 0.5, 0, 0.2473], ["Ga", "1h", 0.5, 0.5, 0.5]], "relaxed_in": "r²SCAN", "starting_structure": "a calculated one from the Alexandria database", "slab": {"atoms": 48, "thickness_A": 11.9, "surface_cell": {"a": 7.8, "b": 7.96, "gamma": 90.0}}}, "values": {"mean_surface_energy_J_per_m2": 1.79, "work_function_eV": [3.95, 4.03], "mean_tensile_surface_stress_averaged_over_directions_N_per_m": 1.7, "outer_atoms_move_out_from_slab_middle_A": [{"Ti": -0.03, "Zn": -0.05}, {"Ti": -0.04, "Zn": -0.05, "Ga": -0.01}], "moment_within_spheres_of_topmost_atoms_μB": [{"Ti": 1.03}, {"Ti": 0.94}], "their_moment_within_spheres_in_the_crystal_μB": [{"Ti": 0.8}, {"Ti": 0.78}]}, "ground_state": {"method": "r²SCAN", "program": "dft", "energy_above_hull_meV_per_atom": 8, "magnetic_order": "antiferromagnetic"}, "notes_on_the_results": {"notes": ["The cut breaks 19.3 Ti–Zn (2.79 Å), 12.9 Ti–Ti (2.81 to 2.82 Å), 6.4 Ti–Ga (2.79 Å), 6.4 Zn–Ga (2.83 Å) and 6.4 Zn–Zn (2.80 Å) bonds per nm², for the two new faces together."]}, "run_times": {"this_property": ["The learned potential PET-OMat, first guess at the structure, which DFT may not use (16 atoms): 10 s on 4 vCPUs (AMD EPYC).", "The learned potential PET-OMat, screening and relaxations of candidate slabs, 3 runs (at most 96 atoms): from 25 s (1 face) to 56 s (12 faces) on 16 vCPUs (Intel Xeon), summing to 1.8 min.", "r²SCAN relaxation in a fixed cell, 2 runs (spin-polarised, cell with vacuum, 4 steps): 58 s (48 atoms, 25 k-points) and 90 s (32 atoms, 50 k-points) on 16 vCPUs.", "r²SCAN single point, 3 runs (spin-polarised): from 69 s (16 atoms, 833 k-points) to 5.8 min (32 atoms, 98 k-points, cell with vacuum) on 4 vCPUs, summing to 8.3 min.", "r²SCAN single point (48 atoms, 49 k-points, spin-polarised, cell with vacuum): 8 s on one H100 GPU.", "r²SCAN single point, 2 runs (spin-polarised): 36 s (16 atoms, 882 k-points) and 2.6 min (32 atoms, 98 k-points, cell with vacuum) on 16 vCPUs.", "r²SCAN relaxation in a fixed cell (32 atoms, 50 k-points, spin-polarised, cell with vacuum, 4 steps): 8.8 min on 16 vCPUs (AMD EPYC).", "Together these used 4.9 vCPU-hours and 8 s of an H100.", "These runs were for 3 cuts of its faces together."]}}